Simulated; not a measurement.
{"formula": "Pd13Pt2", "space_group": "P-1", "property": "electric field gradients and quadrupole couplings", "method": {"name": "r²SCAN", "program": "our DFT code", "known_error": "In our tests on 74 crystals, none a known magnet or with a U, 83 quadrupole couplings lay typically 10% from the measured ones, but small ones can be far off, and in four salts with nearly degenerate d orbitals Fe's Mössbauer splittings were mostly 1.6 to 3 times too large."}, "notes": ["The gradients are for atoms at rest. Vzz is the tensor's principal value of largest size. A coupling is the size of eQVzz/h, for the isotope's tabulated quadrupole moment Q (Stone, IAEA, INDC(NDS)-0833, 2021). A site's number counts its element's sites in the structure's order. The gradients are calculated with harder PAW data than usual, which can change the gradients at elements other than Pt by about a tenth.", "Spin–orbit coupling is left out, which can move the gradients at and beside Pt. In our tests it moved some heavy elements' by next to nothing, and Bi's in Bi₂Se₃ by over half.", "The gradients are those of the magnetic state, whose order, uneven filling of the orbitals or slight distortion can give a site a gradient or an asymmetry that the structure's symmetry forbids. Where it makes a site's atoms differ, the largest is given. An NQR line leaves out the hyperfine field of that order, which would split it.", "The remaining notes are on the crystal's structure and ground state.", "The magnetic orders were compared without spin–orbit coupling, which is strong on Pt, and can change which is lowest.", "r²SCAN can give a metal moments that are too large, or that the real one lacks, and can choose the wrong order."], "caution": "Some of these results are doubtful; see the notes after them.", "values": {"sites": {"Pd1": {"Vzz_1e21_V_per_m2": null}, "Pd2": {"Vzz_1e21_V_per_m2": null}, "Pd3": {"Vzz_1e21_V_per_m2": null}, "Pd4": {"Vzz_1e21_V_per_m2": 0.29, "asymmetry": 0.8, "isotope": "105Pd", "quadrupole_coupling_size_MHz": 4.67, "highest_NQR_line_MHz": 1.28}, "Pd5": {"Vzz_1e21_V_per_m2": 0.42, "asymmetry": 0.64, "isotope": "105Pd", "quadrupole_coupling_size_MHz": 6.67, "highest_NQR_line_MHz": 1.88}, "Pd6": {"Vzz_1e21_V_per_m2": 0.45, "asymmetry": 0.41, "isotope": "105Pd", "quadrupole_coupling_size_MHz": 7.21, "highest_NQR_line_MHz": 2.1}, "Pd7": {"Vzz_1e21_V_per_m2": null}}}, "structure": {"cell": {"a": 6.192, "b": 6.193, "c": 6.781, "alpha": 68.56, "beta": 68.59, "gamma": 84.3}, "sites": [["Pd", "1a", 0, 0, 0], ["Pd", "2i", 0.0672, 0.7331, 0.4026], ["Pd", "2i", 0.1328, 0.466, 0.8017], ["Pd", "2i", 0.2003, 0.201, 0.1993], ["Pd", "2i", 0.2677, 0.9344, 0.5993], ["Pd", "2i", 0.3338, 0.6678, 0.001], ["Pd", "2i", 0.3998, 0.4006, 0.4017], ["Pt", "2i", 0.4659, 0.1325, 0.8012]], "relaxed_in": "r²SCAN", "starting_structure": "a calculated one from the Alexandria database"}, "ground_state": {"method": "r²SCAN", "program": "our DFT code", "energy_above_hull_meV_per_atom": 3, "magnetic_order": "ferromagnetic"}, "notes_on_the_results": {"notes": ["In 10²¹ V/m², Vzz comes out as +0.26 (asymmetry 0.34) at Pd1, +0.18 (asymmetry 0.97) at Pd2, −0.31 (asymmetry 0.53) at Pd3 and −0.27 (asymmetry 0.90) at Pd7. That isn't given as a value, since it changes much with the k-points.", "At Pt, a coarser mesh of k-points changes the gradient by 21%.", "By Löwdin's projections, Pt's d orbitals hold 8.95 electrons, and dxy + dx²−y² − (dxz + dyz)/2 − dz² is +0.02, with z along the axis of Vzz. These counts move charge from anions to cations, so they compare only between sites with like neighbours, and to about 0.03 electron. A positive imbalance makes Vzz more positive, but uneven p orbitals, which aren't counted, often outweigh it.", "The gradient at Pd4, Pd5, Pd6 and Pt is what is left of large parts that cancel. In our repeats of gradients over 0.3 × 10²¹ V/m² that passed our other checks, our DFT code's and VASP's sizes differed by over a quarter at 3 of 36 sites of Pd and 12 of 55 of Pt.", "At Pd4, Pd5 and Pd6, a coarser mesh of k-points may change the gradient by up to a quarter, or by 0.04 × 10²¹ V/m² where it is small.", "Where the asymmetry is near 1, Vzz's sign and axis say little."]}, "run_times": {"this_property": ["Our DFT code, r²SCAN single point with electric field gradients (15 atoms, 968 k-points, spin-polarised, 800 eV cutoff): 5.5 min on 32 vCPUs (AMD EPYC).", "Our DFT code, r²SCAN single point with electric field gradients (15 atoms, 384 k-points, spin-polarised, 800 eV cutoff): 3.0 min on 16 vCPUs (AMD EPYC).", "Our DFT code, r²SCAN single point (15 atoms, 384 k-points, spin-polarised): 1.9 min on 16 vCPUs (AMD EPYC).", "Together these used 4.3 vCPU-hours."]}}